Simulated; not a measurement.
{"formula": "C12H8F3N3O", "space_group": "P-1", "property": "Bader charges", "method": {"name": "r²SCAN+rVV10, with Bader's analysis of the density", "program": "our DFT code", "known_error": "In our tests on over 100 crystals, our DFT code's and VASP's mean charges of an element differed by 0.01 e in the median, and by about 0.3 e at most, in perchlorates, where our DFT code's match a calculation with all the electrons."}, "notes": ["Sites are numbered by element in the order of the structure's list, and are given only where an element's atoms differ by 0.05 e or more.", "A Bader charge is not an oxidation state: in a salt it's usually smaller, and in an alloy it also counts how the atoms share the space.", "Our own script averages the atoms' charges, and gives any maximum of the density on a bond between two like atoms of a non-metal or metalloid to those atoms.", "The remaining notes are on the crystal's structure and ground state.", "In a crystal of molecules, the gap in r²SCAN+rVV10 was typically 35 to 45% narrower than by G₀W₀ in our tests."], "values": {"mean_charges_e": {"C": 0.5, "H": 0.15, "O": -1.21, "N": -1.29, "F": -0.68}, "charges_of_unlike_sites_e": {"C1": 0.58, "C2": 0.59, "C3": 1.8, "C4": 0.53, "C5": 0.58, "C6": -0.01, "C7": 0.41, "C8": -0.01, "C9": 1.54, "C10": -0.01, "C11": -0.02, "C12": -0.03, "H1": 0.1, "H2": 0.09, "H3": 0.48, "H4": 0.09, "H5": 0.12, "H6": 0.08, "H7": 0.11, "H8": 0.1, "N1": -1.29, "N2": -1.26, "N3": -1.34}, "mean_basin_volumes_Å3": {"C": 8.8, "H": 5.7, "O": 17.8, "N": 14.9, "F": 15.1}}, "structure": {"cell": {"a": 7.358, "b": 7.719, "c": 9.775, "alpha": 96.46, "beta": 104.41, "gamma": 99.06}, "sites": [["C", "2i", 0.1066, 0.033, 0.3366], ["C", "2i", 0.1268, 0.9873, 0.1997], ["C", "2i", 0.2181, 0.5061, 0.8215], ["C", "2i", 0.2282, 0.3207, 0.3333], ["C", "2i", 0.247, 0.2749, 0.1963], ["C", "2i", 0.2643, 0.6797, 0.7719], ["C", "2i", 0.294, 0.6882, 0.6353], ["C", "2i", 0.2883, 0.8349, 0.8668], ["C", "2i", 0.2873, 0.5106, 0.4047], ["C", "2i", 0.343, -0.0005, 0.83], ["C", "2i", 0.3528, 0.8551, 0.6006], ["C", "2i", 0.3769, 0.0086, 0.6973], ["H", "2i", 0.0476, 0.9333, 0.3918], ["H", "2i", 0.0844, 0.8502, 0.1467], ["H", "2i", 0.212, 0.4151, 0.5668], ["H", "2i", 0.2643, 0.8275, 0.9709], ["H", "2i", 0.3044, 0.3762, 0.1419], ["H", "2i", 0.3581, 0.1179, 0.9055], ["H", "2i", 0.3784, 0.8616, 0.4972], ["H", "2i", 0.4229, 0.1364, 0.6681], ["O", "2i", 0.3483, 0.6279, 0.344], ["N", "2i", 0.1578, 0.1997, 0.4039], ["N", "2i", 0.1964, 0.1075, 0.1291], ["N", "2i", 0.2638, 0.532, 0.5392], ["F", "2i", 0.0741, 0.3882, 0.7238], ["F", "2i", 0.1636, 0.5228, 0.9425], ["F", "2i", 0.3694, 0.4229, 0.8463]], "relaxed_in": "r²SCAN+rVV10", "starting_structure": "a measured one from the Crystallography Open Database"}, "ground_state": {"method": "r²SCAN+rVV10", "program": "our DFT code", "energy_above_hull_meV_per_atom": 296, "magnetic_order": "none"}, "notes_on_the_results": {"notes": ["The remaining notes are on the crystal's structure and ground state.", "Its volume ends 6% smaller than in the measured structure from which it began. The calculation leaves out thermal and zero-point expansion."]}, "run_times": {"this_property": ["Our DFT code, r²SCAN+rVV10 single point with Bader charges (54 atoms, 80 k-points): 44 s on 16 vCPUs (AMD EPYC)."]}}